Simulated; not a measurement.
{"formula": "RbPbBr3", "space_group": "Cmcm", "property": "refractive index and optical absorption", "method": {"name": "r²SCAN with spin–orbit coupling, by independent particles, with the shift that would give HSE06's gap without the coupling, and without excitons, local fields or phonons", "program": "dft", "known_error": "In our tests it missed 15 measured gaps of compounds of Tl, Pb or Bi by 0.4 eV on average, mostly too low, and eight refractive indices were 4% too high."}, "notes": ["Each transition is smeared by 0.1 eV, which limits how well an onset is placed.", "If this is a halide perovskite, its gap with the coupling is far too narrow: in our tests by 0.5 eV with germanium, and in static cubic cells by 1.1 to 2.1 with tin and 1.5 with lead.", "The remaining notes are on the crystal's structure and ground state.", "Without spin–orbit coupling, the gap in r²SCAN+rVV10 of a halide of Tl or Pb is typically about 10% too narrow.", "With spin–orbit coupling a gap in r²SCAN+rVV10 is usually too narrow, so it needn't be nearer the real one than the gap without."], "values": {"refractive_index_at_long_wavelengths": 2.05, "electronic_permittivity": 4.21, "refractive_index_at_589_nm": 2.18, "refractive_index_at_589_nm_by_polarisation": {"along a": 2.17, "along b": 2.11, "along c": 2.25}, "birefringence_at_long_wavelengths": 0.079, "birefringence_at_589_nm": 0.136, "abbe_number": 9.5, "onset_of_direct_absorption_at_1_per_μm_eV": 2.88, "onset_above_band_gap_eV": 0.13, "onset_of_direct_absorption_at_10_per_μm_eV": 3.24, "direct_absorption_at_589_nm_per_μm": 0, "efficiency_of_an_ideal_solar_cell_0.5_μm_thick_by_direct_absorption_percent": 5.7}, "structure": {"cell": {"a": 4.418, "b": 14.231, "c": 11.259}, "sites": [["Rb", "4c", 0, 0.25, 0.25], ["Pb", "4a", 0, 0, 0], ["Br", "4c", 0, 0.9318, 0.25], ["Br", "8f", 0, 0.3583, 0.5514]], "relaxed_in": "r²SCAN+rVV10", "starting_structure": "a calculated one from the Materials Project"}, "ground_state": {"method": "r²SCAN+rVV10", "program": "dft", "energy_above_hull_meV_per_atom": 8, "magnetic_order": "none"}, "notes_on_the_results": {"notes": ["Every transition is moved up by 0.40 eV, which without the coupling would make the least direct gap 3.64 eV, as in HSE06. The coupling narrows r²SCAN's least direct gap by 0.81 eV, to 2.43 eV, which the shift makes 2.83 eV. It narrows r²SCAN's band gap by 0.81 eV, and the same change turns the 3.55 eV in HSE06 into 2.75 eV.", "Some polarisation reaches 1 per μm at 2.83 eV, and at 3.03 eV all of them do, a spread of 0.19 eV. By axis, it is first reached at 3.03 eV along a, 2.94 eV along b and 2.83 eV along c.", "Up to 10 eV, the mean ε₂, smoothed by 0.1 eV, has peaks of 5.0 at 4.8 eV and 4.4 at 6.3 eV.", "Sunlight (AM1.5G) offers 3.5 mA/cm² above the band gap of 2.75 eV, of which a film 500 nm thick on a mirror, with no reflection at its front, absorbs 2.5 by direct transitions. With only the radiative loss of a perfect absorber with that gap, a film's efficiency would be 5.7%.", "Without the coupling, by the same functional and shift, absorption would reach 1 per μm at 3.71 eV, which is 0.16 eV above its band gap of 3.55 eV; the spread between polarisations would be 0.48 eV; the index at 589 nm would be 2.09; the Abbe number would be 15.6; a film's efficiency would be 0.5%."]}, "run_times": {"this_property": ["r²SCAN single point, 2 runs (10 atoms): 4 s (24 k-points) and 18 s (120 k-points) on 4 vCPUs (Intel Xeon).", "r²SCAN single point with band energies, 3 runs (10 atoms, 24 k-points): from 7 s (bands at 10 k-points) to 17 s (bands at 56 k-points) on 4 vCPUs (Intel Xeon), summing to 37 s.", "HSE06 single point with band energies (10 atoms, 20 k-points, bands at 6 k-points): 25 s on 16 vCPUs (Intel Xeon).", "r²SCAN+SOC single point with band energies (10 atoms, 24 k-points, with a search for the band edges over many further k-points): 14 s on 16 vCPUs (Intel Xeon).", "r²SCAN+SOC single point with independent-particle optics (10 atoms, 96 k-points, 2,592-point k-mesh for the optics, 210 bands): 14 min on 16 vCPUs (Intel Xeon).", "r²SCAN single point with independent-particle optics (10 atoms, 96 k-points, 2,592-point k-mesh for the optics, 105 bands): 67 s on 16 vCPUs (Intel Xeon).", "r²SCAN single point with independent-particle optics (10 atoms, 81 k-points, 105 bands, k·p interpolation between the k-points): 2.7 min on 4 vCPUs (Intel Xeon).", "Together these used 4.4 vCPU-hours."]}}